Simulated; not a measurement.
{"series": "CF3C(O)2CC(CF3)O* → CC(CF3)O* + CF3C(O)O*, on the clean faces of conductors", "what_changes": "the face", "about": "These values are gathered from the members' own records, and the series may have further members that aren't given here. A pair of members is compared in the methods that have both. The methods disagree on it if two put it in opposite orders, each by more than any stated margin, and it's otherwise too close to tell if one is within that margin. Signs are counted likewise. A percentage is null where the mean size is within the margin. Agreement between methods doesn't show that they're right.", "quantities": [{"quantity": "the reaction's energy, in eV", "methods_and_checks": ["Plane-wave PAW DFT. rev-vdW-DF2 made the structures and vibrations, from starts that learned potentials proposed, and r²SCAN+rVV10, optB88-vdW and RPBE are single points on those structures. optB88-vdW is close kin to rev-vdW-DF2, so their agreement shows little, and RPBE has no dispersion, so it binds large fragments too weakly. A star marks what is adsorbed. Each fragment is alone in its cell on a clean face, where a film that grows is crowded and rough. Energies are electronic, with no zero-point energy unless they say so. Against 9 binding energies of H, O and small molecules on Ru, Rh and Ir, derived from measurements, the mean absolute error was 0.33 eV (29% of the mean size) in rev-vdW-DF2, 0.49 (43%) in r²SCAN+rVV10, 0.33 (29%) in optB88-vdW and 0.29 (25%) in RPBE. In rev-vdW-DF2, all of them were too strong. RPBE's error is mostly that of NH₃ and two alkanes, which it binds too weakly or not at all. In rev-vdW-DF2, 7 differences between them of over 0.2 eV (0.61 on average) were 25% off, and 100% had the right sign. So rev-vdW-DF2 missed our pass mark (0.2 eV and 25%, with differences under 50% off and 85% right in sign). Trends between faces are barely tested. No measured case had a halogen, a precursor or a large ligand, or was on Mo or a compound."], "members": [{"member": "Ir(100)", "rev-vdW-DF2": -0.62, "r²SCAN+rVV10": -0.47, "optB88-vdW": -0.63, "RPBE": -1.3}, {"member": "Rh(100)", "rev-vdW-DF2": -0.64, "r²SCAN+rVV10": -0.51, "optB88-vdW": -0.62, "RPBE": -1.36}, {"member": "Rh(211)", "rev-vdW-DF2": -1.81, "r²SCAN+rVV10": -1.77, "optB88-vdW": -1.73, "RPBE": -2.61}], "agreement": {"margin": 0.05, "all methods but RPBE": {"on_each_member's_sign": {"agree": 3, "disagree": 0}, "on_each_pair's_order": {"agree": 2, "disagree": 0, "too_close_to_tell": 1}}, "all methods": {"on_each_member's_sign": {"agree": 3, "disagree": 0}, "on_each_pair's_order": {"agree": 2, "disagree": 0, "too_close_to_tell": 1}}, "r²SCAN+rVV10 against rev-vdW-DF2": {"on_each_member's_sign": {"agree": 3, "disagree": 0}, "on_each_pair's_order": {"agree": 2, "disagree": 0, "too_close_to_tell": 1}, "mean_difference": 0.107, "mean_absolute_difference_as_percent_of_the_mean_size": 10.4, "mean_absolute_difference_in_changes_between_members_as_percent_of_their_mean_size": 9.2}, "optB88-vdW against rev-vdW-DF2": {"on_each_member's_sign": {"agree": 3, "disagree": 0}, "on_each_pair's_order": {"agree": 2, "disagree": 0, "too_close_to_tell": 1}, "mean_difference": 0.03, "mean_absolute_difference_as_percent_of_the_mean_size": 3.6, "mean_absolute_difference_in_changes_between_members_as_percent_of_their_mean_size": 7.6}, "RPBE against rev-vdW-DF2": {"on_each_member's_sign": {"agree": 3, "disagree": 0}, "on_each_pair's_order": {"agree": 2, "disagree": 0, "too_close_to_tell": 1}, "mean_difference": -0.733, "mean_absolute_difference_as_percent_of_the_mean_size": 71.7, "mean_absolute_difference_in_changes_between_members_as_percent_of_their_mean_size": 10.1}}}, {"quantity": "the barrier, as the rise from the reactants to the highest of them, the top and the products, in eV", "methods_and_checks": ["Plane-wave PAW DFT. rev-vdW-DF2 made the structures and vibrations, from starts that learned potentials proposed, and r²SCAN+rVV10, optB88-vdW and RPBE are single points on those structures. optB88-vdW is close kin to rev-vdW-DF2, so their agreement shows little, and RPBE has no dispersion, so it binds large fragments too weakly. A star marks what is adsorbed. Each fragment is alone in its cell on a clean face, where a film that grows is crowded and rough. Energies are electronic, with no zero-point energy unless they say so. Against 15 barriers of small molecules on Ru, Rh, Ir and NiAl, derived from measurements (three are those of functionals that match molecular beams, one of them RPBE), the mean absolute error was 0.41 eV (46% of the mean size) in rev-vdW-DF2, 0.50 (55%) in r²SCAN+rVV10, 0.35 (39%) in optB88-vdW and 0.16 (18%) in RPBE. On average rev-vdW-DF2 put the 7 from the gas 0.56 eV (77%) too low, the 5 splittings on the surface 0.29 eV (31%) too low and the 3 recombinations 0.28 eV (22%) too high. In rev-vdW-DF2, 29 differences between them of over 0.2 eV (0.87 on average) were 58% off, and 86% had the right sign. So rev-vdW-DF2 missed our pass mark (0.2 eV and 25%, with differences under 50% off and 85% right in sign). RPBE met it. Trends between faces are barely tested. No measured case had a halogen, a precursor or a large ligand, or was on Mo or a silicide."], "members": [{"member": "Ir(100)", "rev-vdW-DF2": 0.45, "r²SCAN+rVV10": 0.53, "optB88-vdW": 0.43, "RPBE": 0.3}, {"member": "Rh(100)", "rev-vdW-DF2": 0.66, "r²SCAN+rVV10": 0.74, "optB88-vdW": 0.64, "RPBE": 0.52}, {"member": "Rh(211)", "rev-vdW-DF2": 0.31, "r²SCAN+rVV10": 0.32, "optB88-vdW": 0.29, "RPBE": 0.24}], "agreement": {"margin": 0.05, "all methods but RPBE": {"on_each_member's_sign": {"agree": 3, "disagree": 0}, "on_each_pair's_order": {"agree": 3, "disagree": 0}}, "all methods": {"on_each_member's_sign": {"agree": 3, "disagree": 0}, "on_each_pair's_order": {"agree": 3, "disagree": 0}}, "r²SCAN+rVV10 against rev-vdW-DF2": {"on_each_member's_sign": {"agree": 3, "disagree": 0}, "on_each_pair's_order": {"agree": 3, "disagree": 0}, "mean_difference": 0.0567, "mean_absolute_difference_as_percent_of_the_mean_size": 12.0, "mean_absolute_difference_in_changes_between_members_as_percent_of_their_mean_size": 20.0}, "optB88-vdW against rev-vdW-DF2": {"on_each_member's_sign": {"agree": 3, "disagree": 0}, "on_each_pair's_order": {"agree": 3, "disagree": 0}, "mean_difference": -0.02, "mean_absolute_difference_as_percent_of_the_mean_size": 4.2, "mean_absolute_difference_in_changes_between_members_as_percent_of_their_mean_size": 0.0}, "RPBE against rev-vdW-DF2": {"on_each_member's_sign": {"agree": 3, "disagree": 0}, "on_each_pair's_order": {"agree": 3, "disagree": 0}, "mean_difference": -0.12, "mean_absolute_difference_as_percent_of_the_mean_size": 25.4, "mean_absolute_difference_in_changes_between_members_as_percent_of_their_mean_size": 22.9}}}]}